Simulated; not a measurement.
{"formula": "Au2TiSn", "space_group": "P4/mmm", "property": "Mössbauer parameters", "of": {"nucleus": "197Au"}, "method": {"name": "r²SCAN", "program": "dft", "known_error": "Those of linear gold(I) were 11 to 38% too small, and those of square-planar gold(III) up to 1.9 mm/s off, most of all where the measured one is near zero. These runs use the DFT code's usual PAW data, as the ground state did."}, "notes": ["The hyperfine field rests on the calculated magnetic order, leaves out its orbital and dipolar parts, which can be as large, and isn't given as a value. It has hardly been tested at this nucleus, and may be several times off.", "Spin–orbit coupling is left out, which can move the gradients at and beside Au and Sn. In our tests it moved some heavy elements' by next to nothing, and Bi's in Bi₂Se₃ by over half.", "The gradients are those of the magnetic state, whose order, uneven filling of the orbitals or slight distortion can give a site a gradient or an asymmetry that the structure's symmetry forbids.", "The remaining notes are on the crystal's structure and ground state.", "r²SCAN puts grey tin, the reference for Sn, about 0.1 eV per atom too far below white tin, the metal (against the real difference in Mehl et al., arXiv:2010.07168). So a metal's formation energy can be about 0.1 eV too high for each Sn atom, as our fit to measured intermetallics also finds, with a wide scatter. That changes its energy above the hull only where elemental Sn is a competing phase.", "r²SCAN can give a metal moments that are too large, or that the real one lacks, and can choose the wrong order."], "caution": "The crystal's structure or ground state is in some doubt; see the notes after the results.", "structure": {"cell": {"a": 4.125, "c": 4.32}, "sites": [["Au", "2e", 0, 0.5, 0.5], ["Ti", "1a", 0, 0, 0], ["Sn", "1c", 0.5, 0.5, 0]], "relaxed_in": "r²SCAN", "starting_structure": "a calculated one from the Alexandria database"}, "values": {"sites": {"Au": {"isomer_shift_mm_per_s": null, "quadrupole_splitting_mm_per_s": 0.69, "Vzz_1e21_V_per_m2": 6.05, "asymmetry": 0.65, "Vzz_axis": "at right angles to c", "contact_hyperfine_field_T": null}}}, "ground_state": {"method": "r²SCAN", "program": "dft", "energy_above_hull_meV_per_atom": 118, "magnetic_order": "antiferromagnetic"}, "notes_on_the_results": {"notes": ["The parameters are for atoms at rest. Velocities are for the γ ray of 77.3 keV. The splitting has the sign of eQVzz, for the ground level's tabulated quadrupole moment Q of +547 mb (Stone, IAEA, INDC(NDS)-0833, 2021).", "At Au the isomer shift comes out as +2.03 mm/s.", "At Au the calculation gives a contact hyperfine field of zero.", "By Löwdin's projections in the DFT code, Au's d orbitals hold 9.67 electrons, and dxy + dx²−y² − (dxz + dyz)/2 − dz² is −0.03, with z along the axis of Vzz. These counts move charge from anions to cations, so they compare only between sites with like neighbours, and to about 0.03 electron. A positive imbalance makes Vzz more positive, but uneven p orbitals, which aren't counted, often outweigh it.", "The isomer shift is against a source in Pt, from the density at the nucleus by a straight line that is fitted to the measured shifts of 12 sites. It misses those by nearly a fifth of their range, so the shift isn't given as a value.", "The remaining notes are on the crystal's structure and ground state.", "A further run with spin–orbit coupling ended with markedly other moments than the ground state's, which may or may not be the coupling's doing."]}, "run_times": {"this_property": ["r²SCAN single point with electric field gradients (8 atoms, 14×14×14 k-mesh, spin-polarised): 57 s on 16 vCPUs (Intel Xeon).", "r²SCAN single point with electric field gradients on a coarser k-mesh as a check (8 atoms, 11×11×11 k-mesh, spin-polarised): 3.3 min on 4 vCPUs (Intel Xeon).", "r²SCAN single point (8 atoms, 1,568 k-points, spin-polarised): 99 s on 16 vCPUs (Intel Xeon).", "Together these used 55 vCPU-minutes."]}}